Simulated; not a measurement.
{"formula": "C4H12N2O10Se2V2", "space_group": "P2_1/c", "property": "spin–orbit splittings at the band edges", "method": {"name": "r²SCAN with spin–orbit coupling", "program": "dft", "known_error": "In our tests on 11 semiconductors with no atom heavier than tellurium, r²SCAN's split-off energies were typically 5% under the measured ones (in Carrier and Wei, arXiv:cond-mat/0403409), while its gaps are usually too narrow, and its spin splittings have had only one test against measurement (Sakano et al., arXiv:1205.3005)."}, "notes": ["The bands, and so the gap, were made self-consistent with spin–orbit coupling, with no atom moved.", "The crystal has an inversion, which with time reversal keeps every level twofold, so no band's spins are split.", "Coordinates of k are in the reciprocal axes of the conventional cell.", "The remaining notes are on the crystal's structure and ground state.", "The gap in r²SCAN+rVV10 is typically 20 to 30% too narrow, by our tests."], "structure": {"cell": {"a": 10.071, "b": 6.117, "c": 10.606, "beta": 116.2}, "sites": [["N", "4e", 0.1514, 0.0391, 0.0346], ["H", "4e", 0.0016, 0.1389, 0.8337], ["H", "4e", 0.0365, 0.1898, 0.5565], ["H", "4e", 0.1035, 0.6008, 0.3389], ["H", "4e", 0.1625, 0.1857, 0.2173], ["H", "4e", 0.2062, 0.6006, 0.5896], ["H", "4e", 0.2367, 0.1375, 0.0374], ["V", "4e", 0.3497, 0.5264, 0.9875], ["C", "4e", 0.044, 0.5154, 0.3881], ["C", "4e", 0.0787, 0.1553, 0.1106], ["O", "4e", 0.1723, 0.014, 0.4166], ["O", "4e", 0.3385, 0.693, 0.1648], ["O", "4e", 0.3568, 0.6745, 0.4243], ["O", "4e", 0.4034, 0.2244, 0.6159], ["O", "4e", 0.4106, 0.0876, 0.3804], ["Se", "4e", 0.4483, 0.5955, 0.327]], "relaxed_in": "r²SCAN+rVV10", "starting_structure": "a measured one from the Crystallography Open Database"}, "values": {"r²SCAN_gap_without_the_coupling_eV": 3.11, "r²SCAN_gap_with_the_coupling_eV": 3.11, "valence_top_at": "near k = (0.5, 0.45, 0)", "conduction_bottom_at": "near k = (0, 0.2, 0)", "valence_spin_splitting_meV": 0, "valence_spin_splitting_coefficient_α_eV_Å": 0, "conduction_spin_splitting_meV": 0, "conduction_spin_splitting_coefficient_α_eV_Å": 0}, "ground_state": {"method": "r²SCAN+rVV10", "program": "dft", "energy_above_hull_meV_per_atom": 232, "magnetic_order": "none"}, "notes_on_the_results": {"notes": ["Without the coupling, neither edge is a threefold level that lies clear of the other bands, so no split-off energy is given."]}, "run_times": {"this_property": ["r²SCAN single point, 2 runs (64 atoms): 10 s (24 k-points) and 30 s (72 k-points) on 16 vCPUs.", "r²SCAN single point with band energies, 3 runs (64 atoms, 24 k-points): from 34 s (bands at 45 k-points) to 51 s (bands at 46 k-points) on 16 vCPUs, summing to 2.2 min.", "r²SCAN+SOC single point with band energies (64 atoms, 24 k-points, with a search for the band edges): 70 min on 16 vCPUs (AMD EPYC).", "Together these used 19 vCPU-hours."]}}